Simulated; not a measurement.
{"formula": "HgCdTeSe", "space_group": "R3m", "property": "point defect", "of": {"defect": "Hg on Cd's site"}, "method": {"name": "HSE06 supercell at one k-point, with the atoms held where r²SCAN+rVV10 left them after a search in PBEsol, and corrected for its size", "program": "VASP 6.6.1, with our DFT code for the band gap and the permittivities, and pydefect 0.10.1 for the correction", "known_error": "This sort of defect wasn't checked systematically, but donors' levels deeper than 0.1 eV were 0.3 eV from measured ones on average, and anion vacancies' 0.5 eV; those tests had no host whose gap r²SCAN closes."}, "notes": ["An electron that might trap itself beside it wasn't sought. Only the nearest neighbours are listed, so longer bonds may be left out."], "caution": "Some of these results are doubtful; see the notes after them.", "structure": {"cell": {"a": 4.474, "c": 21.856}, "sites": [["Hg", "3a", 0, 0, 0], ["Cd", "3a", 0, 0, 0.4892], ["Te", "3a", 0, 0, 0.6189], ["Se", "3a", 0, 0, 0.122]], "relaxed_in": "r²SCAN+rVV10", "starting_structure": "a calculated one from the Alexandria database"}, "values": {"host_band_gap_eV": 0.4, "stable_charges": [0], "transition_levels": []}, "ground_state": {"method": "r²SCAN+rVV10", "program": "our DFT code", "energy_above_hull_meV_per_atom": 41, "magnetic_order": "none"}, "notes_on_the_results": {"notes": ["Charges from +2 to −2 were calculated, in a supercell of 48 atoms whose images lie 11.8 Å apart. There, at one mean-value k-point, away from Γ, VASP relaxed 17 defect structures with PBEsol, and then, with r²SCAN+rVV10, the best at each charge that the defect held. A relaxation stops, often at its first step in the second functional, once it is predicted to gain under 4 meV more in the first or 8 meV in the second, and that gain is counted. One that runs out of steps may have up to 50 meV left. The size correction (after Kumagai and Oba) uses a static permittivity of 13.4 to 15.1 by axis, from our DFT code's perturbation theory with r²SCAN. That functional gives this crystal next to no gap, so the permittivity is a rough one, from a coarse k-mesh that avoids the points of high symmetry.", "VASP then ran HSE06 on one of the defect's structures and on the perfect cell, with the atoms held. Those are the states that were stable in r²SCAN or might become so, and the hybrid hasn't tested any other charge. The valence-band top is the perfect cell's highest level, moved by r²SCAN's step from its k-point to the true top, and the gap of 0.4 eV is HSE06's by our DFT code. Spin–orbit coupling is left out, and may narrow that gap by up to a few tenths of an eV.", "The defect is neutral at every Fermi level, with no level found in the gap. No positive state was found to be stable in the gap. No negative state was found to be stable in the gap.", "Counting from the valence-band top, the study from r²SCAN+rVV10's energies, in the same gap, has no level in the gap.", "At a charge of 0, it has 3 Se at 2.70 to 2.73 Å and 1 Te at 2.82 Å, where Cd had 3 Se at 2.69 Å and 1 Te at 2.83 Å.", "In r²SCAN+rVV10 the crystal's bands meet or nearly do, so its step to the valence-band top is rough.", "The remaining notes are on the crystal's structure and ground state.", "The ground state's bands, in r²SCAN+rVV10, touch or overlap only slightly, and that functional can close a real gap."]}, "run_times": {"this_property": ["Our DFT code, r²SCAN single point, 2 runs (4 atoms): 7 s (108 k-points) and 29 s (1,728 k-points) on 4 vCPUs (AMD EPYC).", "Our DFT code, r²SCAN single point with band energies, 2 runs (4 atoms, 392 k-points): 11 s (bands at 3 k-points) and 26 s (bands at 180 k-points) on 4 vCPUs (AMD EPYC).", "Our DFT code, r²SCAN single point with band energies (4 atoms, 392 k-points, bands at 663 k-points): 16 s on 16 vCPUs (AMD EPYC).", "Our DFT code, HSE06 single point (4 atoms, 108 k-points): 21 s on 16 vCPUs (AMD EPYC).", "Our DFT code, HSE06 single point with band energies (4 atoms, 108 k-points, bands at 3 k-points): 17 s on 16 vCPUs (Intel Xeon 6975P-C).", "Our DFT code, r²SCAN single point with band energies (4 atoms, 196 k-points, bands at 4 k-points): 5 s on 4 vCPUs (Intel Xeon 6975P-C).", "Our DFT code, r²SCAN DFPT permittivity and Born charges with their ground state (4 atoms, 64 k-points): 6.3 min on 4 vCPUs (Intel Xeon Platinum 8124M).", "Our DFT code, r²SCAN DFPT Γ-point phonons with their ground state (4 atoms, 64 k-points): 31 s on one H100 GPU.", "pydefect, finite-size charge corrections, 14 runs: 2 to 3 s each on 4 vCPUs, summing to 33 s.", "Its runs, timed or not, include those on the perfect crystal, and the semilocal search for the defect's structures."]}}